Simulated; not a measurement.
{"property": "capture of carriers at a defect's level", "host": "SiGe, ordered as zinc blende (the real alloy is random)", "formula": "SiGe", "space_group": "F-43m", "defect": "a vacancy of Ge next to an interstitial O", "symbol": "v_Ge–O_i", "level": "(0/-1)", "series": ["Capture at the levels of v_Ge–O_i in SiGe, ordered as zinc blende (the real alloy is random)", "Capture at the (0/-1) level of v_Ge in SiGe, ordered as zinc blende (the real alloy is random), alone and with a neighbouring defect", "Capture at the (0/-1) level of O_i in SiGe, ordered as zinc blende (the real alloy is random), alone and with a neighbouring defect"], "method": "Every value is calculated by DFT, and not measured, in our plane-wave PAW DFT code. Each is under its method's name: the screened hybrid HSE06; DD-r²SCAN, which is r²SCAN with a share of 1/ε∞ = 0.081 of unscreened exact exchange; the middle-range hybrid HISS; or plain r²SCAN, whose gap is too narrow. The cell has 216 sites, on r²SCAN's lattice, with a shifted 2×2×2 k-mesh and smooth cutoffs centred on 510 eV (HSE06 and HISS) and 540 eV (DD-r²SCAN and r²SCAN). The defect's runs and the band edges take large frozen cores for Ge. Each charge's start came from a search of many sites, shapes and spins in r²SCAN and HSE06, on an earlier build. HSE06 relaxed those starts. To find two states that a downhill path joins, one charge's structure is then given the other charge and relaxed. Each method relaxed both states at those spins, and followed each along the line through the minima, with closed shells kept unpolarised. Lower electronic states were searched for at both minima's structures, and not at the other points. The points take a looser SCF tolerance than the default, which moved a test's energy by under 0.2 meV. Where the carrier leaves its orbital on the defect, the difference of the two curves is extended as a straight line. Levels have Kumagai and Oba's correction (Phys. Rev. B 89, 195205), and count from that method's own band edges. Cross-sections follow Alkauskas, Yan and Van de Walle (Phys. Rev. B 90, 075202), on each method's anharmonic curves. All take HSE06's electron–phonon coupling with the bands within 26 meV of the edge, uncorrected for the cell's charge, and a point charge's Sommerfeld factor at HSE06's harmonic mean mass. That analysis is by our own code. There is no spin–orbit coupling, dispersion term, vibrational entropy or narrowing of the gap by vibrations.", "lab_check": {"result": "This kind missed most of the marks that were set before it was compared with measurements. Only its levels passed. The figures are HSE06's, mostly for Si, Ge and GaN, and no gate oxide or silicon nitride was checked.", "levels": "Passed in HSE06 and DD-r²SCAN, and missed in the other two. 55 of 57 were found, and missed by 0.13 eV on average (10% of the gap), and by up to 0.67. DD-r²SCAN's missed by 0.13, HISS's by 0.18 and r²SCAN's by 0.28. Differences within a host missed by 0.14 eV, which is 90% of their mean size, though those over 0.2 eV had the right sign in 93% of pairs. The only three in oxides (Ga₂O₃ and ZnO) were all about 0.4 eV too shallow (34 to 71% of their depth). HSE06's gaps of GaN and AlN are 8% too narrow, and the other hybrids' 5 to 16% too wide. Oxides' gaps may be further off.", "relaxation_energies": "Missed. 20 were too large by 0.17 eV on average (53% of the measured mean), as an offset and not a factor, and the other hybrids' were larger still. In GaN about 0.07 eV of that comes from how the measured ones are defined. Changes within a host were good to 28%, and those over 0.1 eV had the right sign in 96% of pairs. Ten phonon energies were 37% too low, largely as they leave out the ions beyond the cell.", "light": "Missed. All 16 energies were too low, by 0.45 eV on average (17%; DD-r²SCAN's missed by 12% and HISS's by 11%) and by up to 1.3 in ZnO, though changes over 0.2 eV within a host all had the right sign. Ten widths in GaN were within 11% on average, but their order was unreliable.", "cross_sections": "Missed badly. 30 of 44 got a value. The 16 that release under three times their relaxation energy were off by a median factor of 10, and by up to 10⁵. The other 14 were off by a median factor of about 6,000, and by up to 10¹⁰ or more, nearly all too low, as were all 7 at attractive centres.", "barriers": "Missed. The cross-sections' own had a value for only 11, which missed by 0.02 eV on average, or as much as their size. Of the 16 classical barriers on the curves, 8 were under 0.1 eV, and the rest were 0.12 to 2.3 eV. So a high barrier or a small cross-section here doesn't show that the real capture is slow."}, "known_error": "A random sample, of 69 levels of 25 defects, was repeated in HSE06 in a cell about twice as large, at one k-point. In gaps over 2 eV the levels moved by 0.3% of the gap on average, the relaxation energies by 1.5% of their mean and the barriers by 5% of theirs. In narrower gaps those were 1.3%, 7% and 27%, the last mostly in a few cases. Cross-sections typically moved under twofold, but at worst by over 10⁵ (in Ge). By the later, fuller set of those repeats, about one in nine distances between the minima, and one in seven Huang–Rhys factors, moved by 10% or more. Searching 26 crossings in all coordinates changed their barriers by about 20% of their mean, and lowered 5 by over 0.1 eV. In a small cell, VASP's HSE06 repeated 172 sums of the two relaxation energies to 0.3% of their mean in the wider gaps, and to 0.5% in the narrower. In one more it ended in another electronic state, and was 55% higher. A barrier that rests on an extended curve is rough. Searching 61 defects again, with three times the random moves, found a lower state at 7 of their 183 stable charges (4%).", "definitions": "Q is the mass-weighted distance along the straight line from the higher charge's minimum (x = 0) to the lower's (x = 1). A charge's relaxation energy is its energy at the other's structure above its own minimum. Its phonon energy is from the cell's curvature along Q about that minimum, and its Huang–Rhys factor counts the phonons in its relaxation. A barrier on the curves is the least classical energy at which the two states meet, with the carrier at its band's edge. Tunnelling or a crossing off the line can make a real activation energy far lower, and a repulsive centre's field adds to it. Marcus's is (released − λ)²/4λ, for the mean relaxation energy λ, where the two are within twofold. A capture is inverted if it releases more than the final charge's relaxation energy. Light's energies are vertical ones, between the level and that band's edge. They're given where they lie in the gap and both charges keep the carrier on the defect, and don't show that it glows. A width is at half height, for a Gaussian. It takes one vibration along the line for all those in the cell, and so is narrower than they would give wherever soft and stiff ones both take part. A cross-section is for direct capture by many phonons alone, into one final structure, and is the coefficient over √(3kT/m), with the density-of-states mass. It leaves out capture through excited or hydrogen-like states, other vibrations, Auger capture and light, so a real one can be far larger. The carrier is taken to be in its band, though many oxides trap holes by themselves. A host's atom between the sites, with an empty site beside it, has sometimes just swung aside by about 1 Å, with its bonds whole. A small v is a vacancy.", "notes_with_values_in_HSE06_unless_they_name_another_method": ["Some of these results are doubtful; see the notes after them."], "band_gap_eV": {"HSE06": 1.09, "DD-r²SCAN": 1.1, "HISS": 1.35, "r²SCAN": 0.77}, "level_above_valence_band_eV": {"HSE06": 0.65, "DD-r²SCAN": 0.58, "HISS": 0.76, "r²SCAN": 0.43}, "distance_between_the_minima_u½Å": {"HSE06": 3.17, "DD-r²SCAN": 2.71, "HISS": 3.19, "r²SCAN": 2.5}, "longest_move_of_an_atom_Å": {"HSE06": 0.21, "DD-r²SCAN": 0.17, "HISS": 0.21, "r²SCAN": 0.15}, "states": [{"charge": 0, "net_spin_μB": 0, "structure_in_HSE06": "One O lies between the sites, with 2 Si at 1.68 Å. A 4-fold site of Ge is empty, 1.15 Å from the O.", "relaxation_energy_eV": {"HSE06": 0.16, "DD-r²SCAN": 0.13, "HISS": 0.17, "r²SCAN": 0.11}, "phonon_energy_meV": {"HSE06": 12, "DD-r²SCAN": 12, "HISS": 12, "r²SCAN": 12}, "Huang_Rhys_factor": {"HSE06": 13.0, "DD-r²SCAN": 11.0, "HISS": 14.0, "r²SCAN": 9.0}}, {"charge": -1, "net_spin_μB": 1, "structure_in_HSE06": "One O lies between the sites, with 2 Si at 1.67 Å. A 4-fold site of Ge is empty, 1.21 Å from the O.", "relaxation_energy_eV": {"HSE06": 0.17, "DD-r²SCAN": 0.15, "HISS": 0.2, "r²SCAN": 0.12}, "phonon_energy_meV": {"HSE06": 12, "DD-r²SCAN": 13, "HISS": 13, "r²SCAN": 13}, "Huang_Rhys_factor": {"HSE06": 14.0, "DD-r²SCAN": 11.0, "HISS": 15.0, "r²SCAN": 9.4}}], "electron_capture": {"reaction": "v_Ge–O_i(0) + e⁻ → v_Ge–O_i(-1)", "centre": "neutral", "energy_released_eV": {"HSE06": 0.44, "DD-r²SCAN": 0.52, "HISS": 0.59, "r²SCAN": 0.34}, "barrier_rests_on_an_extended_curve_in": "DD-r²SCAN and HISS", "barrier_on_the_curves_eV": {"HSE06": 0.13, "DD-r²SCAN": 0.25, "HISS": 0.2, "r²SCAN": 0.1}, "Marcus's_barrier_eV": {"HSE06": 0.12, "DD-r²SCAN": 0.27, "HISS": 0.23, "r²SCAN": 0.11}, "emitted_light_eV": {"HSE06": 0.27, "DD-r²SCAN": 0.38, "HISS": 0.39, "r²SCAN": 0.22}, "its_width_at_0_K_eV": {"HSE06": 0.11, "DD-r²SCAN": 0.1, "HISS": 0.12, "r²SCAN": 0.09}, "absorbed_light_that_frees_the_carrier_eV": {"HSE06": 0.6, "DD-r²SCAN": 0.65, "HISS": 0.75, "r²SCAN": 0.45}, "direct_multiphonon_cross_section_at_300_K_cm²": {"HSE06": 6.4e-17, "DD-r²SCAN": 1.7e-18, "HISS": 6.2e-18, "r²SCAN": 1.6e-16}, "its_range_among_the_hybrids_in_decades": 1.6, "in_HSE06": {"coupling_eV_per_u½Å": 0.01, "coupling_taken_at": "v_Ge–O_i(0)", "Sommerfeld_factor_at_300_K": 1.0, "coefficient_at_300_K_cm³_per_s": 1.3e-09, "cross_section_cm²": {"150 K": 4.9e-18, "450 K": 1.8e-16}, "its_activation_energy_near_300_K_eV": 0.08}}, "hole_capture": {"reaction": "v_Ge–O_i(-1) + h⁺ → v_Ge–O_i(0)", "centre": "attractive", "energy_released_eV": {"HSE06": 0.65, "DD-r²SCAN": 0.58, "HISS": 0.76, "r²SCAN": 0.43}, "barrier_rests_on_an_extended_curve_in": "HSE06, DD-r²SCAN and r²SCAN", "barrier_on_the_curves_eV": {"HSE06": 0.95, "DD-r²SCAN": 0.94, "HISS": 1.64, "r²SCAN": "0.3 to 0.4, by where the extension begins"}, "Marcus's_barrier_eV": {"HSE06": 0.35, "DD-r²SCAN": 0.35, "HISS": 0.47, "r²SCAN": 0.22}, "emitted_light_eV": {"HSE06": 0.49, "DD-r²SCAN": 0.45, "HISS": 0.6, "r²SCAN": 0.32}, "its_width_at_0_K_eV": {"HSE06": 0.1, "DD-r²SCAN": 0.09, "HISS": 0.1, "r²SCAN": 0.08}, "absorbed_light_that_frees_the_carrier_eV": {"HSE06": 0.82, "DD-r²SCAN": 0.72, "HISS": 0.96, "r²SCAN": 0.55}, "doubts_on_the_cross_section": "In HSE06 the capture releases over three times its relaxation energy, where one vibration gives far too little, and other routes usually take over. An attractive centre often captures much faster through its hydrogen-like states.", "direct_multiphonon_cross_section_at_300_K_cm²": {"HSE06": 2.2e-23, "DD-r²SCAN": 7.6e-23, "HISS": "under 1e-24"}, "in_HSE06": {"coupling_eV_per_u½Å": 0.011, "coupling_taken_at": "v_Ge–O_i(0)", "Sommerfeld_factor_at_300_K": 5.4, "coefficient_at_300_K_cm³_per_s": 3.8e-16, "cross_section_cm²": {"150 K": "under 1e-24", "450 K": 3.4e-21}, "its_activation_energy_near_300_K_eV": 0.34}}, "agreement_between_methods": {"the_level_lies": {"in the gap's upper half": "HSE06, DD-r²SCAN, HISS and r²SCAN"}, "the_lower_barrier_on_the_curves_is": {"the electron's": "HSE06, DD-r²SCAN and HISS"}, "the_electron's_capture_is": {"inverted": "HSE06, DD-r²SCAN, HISS and r²SCAN"}, "the_hole's_capture_is": {"inverted": "HSE06, DD-r²SCAN, HISS and r²SCAN"}, "range_of_λ_among_the_hybrids_as_percent_of_its_mean": 27}, "atoms_in_HSE06": {"orbital_that_takes_the_carrier": "By Löwdin's projections at x = 0.5 and one k-point, which can make like atoms differ, it has 25% on Si4 (mostly p) and 25% on Si3 (mostly p), and 11% on the half of the atoms that is furthest from the defect.", "bonds_and_near_distances_that_change_most_Å_from_0_to_-1": ["Si4–Si3 2.998 → 3.338", "Si4–Ge1 2.565 → 2.470", "Si3–Ge2 2.565 → 2.470", "Si5–Ge1 2.483 → 2.429", "Si6–Ge2 2.483 → 2.429", "Si1–Si3 3.775 → 3.737", "Si4–Si1 3.775 → 3.737", "Si6–Ge4 2.449 → 2.418", "Si5–Ge3 2.449 → 2.418"], "shortest_distances_between_a_vacancy's_neighbours_Å": ["Si–Si 3.00 → 3.34 (3.92 in the perfect crystal)", "Si–Si 3.26 → 3.27 (3.92 in the perfect crystal)", "Si–Si 3.77 → 3.74 (3.92 in the perfect crystal)", "Si–Si 3.77 → 3.74 (3.92 in the perfect crystal)", "Si–Si 3.78 → 3.74 (3.92 in the perfect crystal)", "Si–Si 3.78 → 3.74 (3.92 in the perfect crystal)"], "columns": "atom | place at x = 0, in Å from the defect's middle | move to x = 1, in Å | moments at x = 0 and 1, in μB", "nearest_atoms": ["O1 | -0.57 0.00 0.00 | -0.06 0.00 0.00 | 0.00 0.02", "Si1 | -0.99 1.15 -1.15 | 0.02 0.00 0.00 | 0.00 0.01", "Si2 | -0.99 -1.15 1.15 | 0.02 0.00 0.00 | 0.00 0.01", "Si3 | 2.07 1.06 1.06 | -0.12 0.12 0.12 | 0.00 0.24", "Si4 | 2.07 -1.06 -1.06 | -0.12 -0.12 -0.12 | 0.00 0.24", "Ge1 | 0.63 -2.56 -2.56 | 0.01 -0.10 -0.10 | 0.00 0.05", "Ge2 | 0.63 2.56 2.56 | 0.01 0.10 0.10 | 0.00 0.05", "Si5 | 1.95 -4.05 -4.05 | 0.00 -0.06 -0.06 | 0.00 0.03", "Si6 | 1.95 4.05 4.05 | 0.00 0.06 0.06 | 0.00 0.03", "Ge3 | 0.58 -5.49 -5.49 | 0.00 -0.04 -0.04 | 0.00 0.01", "Ge4 | 0.58 5.49 5.49 | 0.00 0.04 0.04 | 0.00 0.01"]}, "curves_in_HSE06": {"columns": "x | Q in u½Å | the cell's energy in eV above its own minimum, of v_Ge–O_i(0) | of v_Ge–O_i(-1). Brackets mark a point that the curve leaves out, as one charge's electrons are changing their state there or before it, and a dash one that wasn't obtained.", "points": ["-2.78 | -8.81 | 2.704 | –", "-2.28 | -7.21 | 1.490 | –", "-1.69 | -5.36 | 0.679 | (1.236)", "-0.92 | -2.92 | 0.167 | 0.644", "0.00 | 0.00 | 0.000 | 0.174", "0.25 | 0.79 | 0.010 | 0.099", "0.50 | 1.58 | 0.041 | 0.044", "0.75 | 2.37 | 0.090 | 0.011", "1.00 | 3.17 | 0.158 | 0.000", "1.89 | 5.97 | 0.556 | 0.150", "2.75 | 8.72 | 1.206 | 0.621", "3.58 | 11.34 | (2.107) | 1.419", "4.42 | 14.00 | (3.345) | 2.616"]}, "host_crystal": {"primitive_cell_Å": ["2.7734 -2.7734 0.0000", "-2.7734 0.0000 -2.7734", "2.7734 2.7734 0.0000"], "supercell_matrix": [[3, 6, 3], [3, 0, 3], [3, 0, -3]], "nearest_image_Å": 16.6, "means_over_directions_in_HSE06": {"optical_permittivity": 12.37, "static_permittivity": 12.4}, "masses_of_one_band_and_valley_in_HSE06": {"electron": {"density_of_states": 0.33, "harmonic_mean": 0.26}, "hole": {"density_of_states": 0.46, "harmonic_mean": 0.16}}}, "notes_on_the_results": {"notes_with_values_in_HSE06_unless_they_name_another_method": ["This v_Ge–O_i(-1) lies 0.04 eV above the lowest that was found at that charge. The level between the two charges' lowest states is at 0.61 eV from the valence band's edge.", "When the lowest v_Ge–O_i(-1) was given a hole, it relaxed to a state 0.12 eV above the lowest v_Ge–O_i(0)."]}, "run_times": ["HSE06 relaxation and search for lower electronic states in our DFT code, 4 runs (216 atoms): 48 to 81 s each on one H100.", "HSE06 in our DFT code: both charges' relaxations, the points of both curves, and the searches for lower electronic states (216 atoms): 591 s on one H100.", "HSE06 relaxation of the perfect supercell, and band edges in the primitive cell, in our DFT code (216 atoms): 23 s on one H200.", "HSE06 electron–phonon couplings with the band edges in our DFT code (216 atoms): 229 s on one H100.", "DD-r²SCAN in our DFT code: both charges' relaxations, the points of both curves, and the searches for lower electronic states (216 atoms): 847 s on one H100.", "DD-r²SCAN relaxation of the perfect supercell, and band edges in the primitive cell, in our DFT code (216 atoms): 26 s on one H100.", "HISS in our DFT code: both charges' relaxations, the points of both curves, and the searches for lower electronic states (216 atoms): 725 s on one H100.", "HISS relaxation of the perfect supercell, and band edges in the primitive cell, in our DFT code (216 atoms): 33 s on one H100.", "r²SCAN in our DFT code: both charges' relaxations, the points of both curves, and the searches for lower electronic states (216 atoms): 5,287 s on 32 vCPUs (AMD EPYC 9755).", "r²SCAN relaxation of the perfect supercell, and band edges in the primitive cell, in our DFT code (216 atoms): 223 s on 32 vCPUs (Intel Xeon)."]}